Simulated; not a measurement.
{"formula": "Na2MgPaS4", "space_group": "P2/m", "property": "magnetic ground state among collinear orders", "method": {"name": "r²SCAN", "program": "dft", "known_error": "On compounds of Ce, Yb and the actinides in our tests, it told rightly whether a magnet has a net moment or is an antiferromagnet in 29 of 41, and gave moments to 30 of 43 that have no magnetic order. Its competing phases and elements may have used any of our builds. Put on one zero, their energies agreed within 0.13 meV per atom in nine of ten, but about one magnetic run in fifty ended in another state."}, "notes": ["The moments are spins alone, and a site's is that within a sphere whose radius is about 0.4 of its atom's shortest bond.", "The values with spin–orbit coupling rest on a further run, with no atom moved and the spins started along c. All the others leave it out.", "Few compounds of Pa have been made, so a missing competing phase is likelier than usual.", "A partly filled 5f shell has several states in r²SCAN, and a calculation can end in one that is up to 0.1 eV per atom above the lowest, with another gap and another ranking of the magnetic orders.", "The moments on protactinium are the spins alone, without the orbital moment, which opposes the spin and is usually as large or larger. The real moments on protactinium, and their order, may be quite different, or they may vanish.", "r²SCAN puts the filled 5f levels of protactinium too high and the empty ones too low, so the real gap may be much wider than r²SCAN's."], "caution": "Some of these results are doubtful; see the notes after them.", "values": {"magnetic_order": "antiferromagnetic", "kind_of_order_is_decided_in_this_method": false, "net_moment_μB_per_formula_unit": 0.0, "site_moments_μB": {"Pa": [0.72, -0.72]}, "with_spin_orbit": {"sizes_of_spin_moments_μB": {"Pa": 0.67}}, "without_it_on_the_same_k_points": {"sizes_of_spin_moments_μB": {"Pa": 0.72}}}, "structure": {"cell": {"a": 6.706, "b": 3.876, "c": 7.025, "beta": 108.33}, "sites": [["Na", "1a", 0, 0, 0], ["Na", "1e", 0.5, 0.5, 0], ["Mg", "1f", 0, 0.5, 0.5], ["Pa", "1g", 0.5, 0, 0.5], ["S", "2m", 0.2353, 0, 0.7177], ["S", "2n", 0.2495, 0.5, 0.2663]], "relaxed_in": "r²SCAN", "starting_structure": "a calculated one from the Alexandria database"}, "ground_state": {"method": "r²SCAN", "program": "dft", "energy_above_hull_meV_per_atom": 36}, "notes_on_the_results": {"notes": ["By their coarse meshes of k-points, the list's energies can be several meV off.", "The magnetic order is undecided, since the lowest states are too close to rank with confidence. One of them has a net moment of 1.0 μB per formula unit, and the values are for another. Spins are parallel out to 6.71 Å, and opposed in all of the Pa–Pa pairs at 7.03 Å and in none at 7.75 Å. The spins form alternating (001) layers, 6.7 Å apart.", "This is the lowest state found from ten collinear starts. The list's distances and energies, per Pa, are from rougher runs with fewer k-points, on the structure relaxed from parallel spins. With the full k-points, and relaxed only where that promised a gain, this state lies 0.9 meV per Pa below parallel spins. Relaxing this order promised next to no gain, so its structure is the one to which the parallel start relaxed. The list leaves out further states, from +49 up."]}}